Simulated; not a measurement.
{"step": "CH3C(CH2)C(C)CH2* + O* → CH2C(C)C(CH2)CH2* + OH*", "face": "Ru(10-15)", "about": "Part of a network of reactions for the thermal atomic layer deposition of Ru on itself. The slab was cut from the crystal at rev-vdW-DF2's lattice (a = 2.711, c = 4.276 Å), and is 7.2 Å thick, with its lowest 50% of atoms held. It has narrow (0001) terraces, between steps of both close-packed sorts. In rev-vdW-DF2's tests of this slab with Cl, CO and an adatom, a finer k-mesh than the energies' moved an energy of adsorption by up to 0.01 eV (0.6%), a wider cell (where the site was the same) by 0.01 eV (0.6%), and more held layers by 0.13 eV (7.0%), where the percentages are of those energies' mean size.", "method": "Plane-wave PAW DFT in our DFT code. rev-vdW-DF2 made the structures and vibrations, from starts that learned potentials proposed, and r²SCAN+rVV10, optB88-vdW and RPBE are single points on those structures. optB88-vdW is close kin to rev-vdW-DF2, so their agreement shows little, and RPBE has no dispersion, so it binds large fragments too weakly. A star marks what is adsorbed. Each fragment is alone in its cell on a clean face, where a film that grows is crowded and rough. Energies are electronic, with no zero-point energy unless they say so. The slab is Ru80, with its lowest 40 atoms held, in a cell of 1.35 nm² by 25 Å, with a dipole correction. Its k-mesh is 2×2 shifted for structures and 3×3 for energies, which are extrapolated from a Gaussian smearing of 0.2 eV. Each energy had a search for lower electronic states. rev-vdW-DF2's also tested for a magnet, and the other methods have spin only where it found one. Wavenumbers are with the slab held still, so by the reduced mass the stretch of a bond to one of its atoms is too low, by up to about half where that atom is much the lighter. Reactants and products are each at their lowest found, and apart, from runs that aren't among those timed here. Atoms count as bonded within 1.22 times the sum of their covalent radii plus 0.1 Å, and hollows of different stacking aren't told apart.", "search": "The learned potential PET-MAD began 18 scans and 40 guesses with the bonds half made, and refined the lowest, which it also tried at 24 other places. Another learned potential climbed from 32 copies of the lowest tops. DFT tried 2 of the lowest paths, and a lower one may exist. Moves between sites and conformers are taken to be faster than the step. One calculator jumped between all these structures, which is the likely cause of any warning on its trajectory's energy.", "known_errors": ["Against 15 barriers of small molecules on Ru, Rh, Ir and NiAl, derived from measurements (three are those of functionals that match molecular beams, one of them RPBE), the mean absolute error was 0.41 eV (46% of the mean size) in rev-vdW-DF2, 0.50 (55%) in r²SCAN+rVV10, 0.35 (39%) in optB88-vdW and 0.16 (18%) in RPBE. On average rev-vdW-DF2 put the 7 from the gas 0.56 eV (77%) too low, the 5 splittings on the surface 0.29 eV (31%) too low and the 3 recombinations 0.28 eV (22%) too high. In rev-vdW-DF2, 29 differences between them of over 0.2 eV (0.87 on average) were 58% off, and 86% had the right sign. So rev-vdW-DF2 missed our pass mark (0.2 eV and 25%, with differences under 50% off and 85% right in sign). RPBE met it. Trends between faces are barely tested. No measured case had a halogen, a precursor or a large ligand, or was on Mo or a silicide.", "A random 162 steps were searched again on PET-MAD alone, about three times as hard and from another seed. In rev-vdW-DF2 its top was over 0.1 eV lower (about 14% of a typical barrier) in 24, and that much higher in 11. Only 10 of the lower ones were converged saddles that lead to the products, and those were at most 0.5 eV lower.", "As a test of the program alone, VASP made r²SCAN+rVV10 single points on the same structures for 1099 steps of smaller fragments without spin. Its barriers differed from our DFT code's by a mean 0.004 eV (0.6% of their mean size), and by at most 0.03."], "outcome": "The top is a saddle that was converged on DFT's forces, with a negative curvature along its mode. DFT relaxations from its two sides gave the structures before and after it. Those could stop at 0.05 eV/Å, so either may be a shelf and no true minimum.", "top_above_the_reactants_eV": {"rev-vdW-DF2": 1.69, "r²SCAN+rVV10": 1.76, "optB88-vdW": 1.7, "RPBE": 1.85, "range": "0.16 eV, 9% of their mean size (0.07 eV without RPBE)"}, "reaction_energy_eV": {"rev-vdW-DF2": 0.34, "r²SCAN+rVV10": 0.28, "optB88-vdW": 0.4, "RPBE": 0.42, "range": "0.14 eV, 39% of their mean size (0.12 eV without RPBE)", "signs": "agree"}, "rates": {"about": "By transition-state theory, at kT/h over the highest in free energy of the top and the two sides, with no tunnelling, diffusion or count of equivalent paths. Where two fragments meet, a constant is per site, and is to be multiplied by both coverages. The adsorbate's atoms vibrate harmonically on a rigid slab, with imaginary modes and those under 50 cm⁻¹ raised to that, which understates the entropy of what is loosely bound.", "°C": [200, 300, 400], "forward": {"rev-vdW-DF2_zero_point_change_to_the_top_eV": -0.15, "rev-vdW-DF2_prefactor_over_the_top_at_300_°C_per_s": "3.6e+12", "log10_rate_constant_per_s": {"rev-vdW-DF2": [-3.8, -0.9, 1.1], "r²SCAN+rVV10": [-4.7, -1.6, 0.5], "optB88-vdW": [-4.0, -1.1, 1.0], "RPBE": [-5.6, -2.4, -0.2], "range": [1.8, 1.5, 1.3], "range_without_RPBE": [0.9, 0.7, 0.6]}}, "backward": {"rev-vdW-DF2_zero_point_change_to_the_top_eV": -0.14, "rev-vdW-DF2_prefactor_over_the_top_at_300_°C_per_s": "3.4e+12", "log10_rate_constant_per_s": {"rev-vdW-DF2": [-0.4, 1.9, 3.5], "r²SCAN+rVV10": [-1.8, 0.7, 2.5], "optB88-vdW": [0.2, 2.3, 3.9], "RPBE": [-1.2, 1.2, 2.9], "range": [2.0, 1.6, 1.4], "range_without_RPBE": [2.0, 1.6, 1.4]}}}, "in_rev-vdW-DF2": {"apart": {"CH3C(CH2)C(C)CH2*": "C to 3 Ru; C to 2 Ru; C to 1 Ru (×3)", "O*": "O to 2 Ru", "CH2C(C)C(CH2)CH2*": "C to 3 Ru; C to 2 Ru; C to 1 Ru (×4)", "OH*": "O to 2 Ru"}, "along_the_path": {"before": {"eV_against_the_top_on_the_structures_mesh": -1.54, "parting_C10–H12_Å": 1.1, "forming_H12–O14_Å": 2.84, "bonded": "C to 3 Ru; C to 2 Ru; C to 1 Ru (×3); O to 2 Ru"}, "top": {"eV_against_the_top_on_the_structures_mesh": 0.0, "parting_C10–H12_Å": 1.45, "forming_H12–O14_Å": 1.15, "bonded": "C to 3 Ru; C to 2 Ru; C to 1 Ru (×3); O to 2 Ru"}, "after": {"eV_against_the_top_on_the_structures_mesh": -0.11, "parting_C10–H12_Å": 1.9, "forming_H12–O14_Å": 1.0, "bonded": "C to 3 Ru; C to 1 Ru (×4); O to 2 Ru"}}, "at_the_top": {"bonds_to_the_slab_Å": {"C1–Ru(s)": [2.03, 2.05, 2.06], "C2–Ru(s)": [2.45, 2.5], "C3–Ru(s)": [2.12], "C6–Ru(s)": [2.29], "C7–Ru(s)": [2.19], "O14–Ru(s)": [1.98, 2.09]}, "own_bonds_Å": {"C1–C2": 1.46, "C2–C3": 1.46, "C2–C6": 1.49, "C6–C7": 1.44, "C6–C10": 1.43, "H12–O14": 1.15}, "bader_charge_e": -1.43, "bader_charges_e": {"C1": -0.5, "C2": -0.09, "C3": -0.17, "C6": -0.06, "C7": -0.17, "C10": -0.16, "O14": -0.94}, "work_function_eV": {"clean": 4.87, "with_it": 4.58}, "d_band_centre_of_the_bonded_atoms_when_clean_eV": -1.44, "largest_move_of_a_slab_atom_Å": 0.13, "wavenumbers_cm-1": "1100i 94 143 191 216 278 285 326 346 389 428 443 459 516 548 569 598 601 651 671 760 867 883 945 965 975 996 1126 1170 1195 1208 1285 1334 1383 1424 1443 2978 2997 3018 3058 3084 3095", "structure_Å": "C1 0.00 0.00 -0.03; C2 0.92 0.16 1.10; C3 1.23 1.49 1.61; H4 1.79 1.53 2.55; H5 0.41 2.21 1.54; C6 1.43 -1.04 1.82; C7 2.84 -1.07 2.13; H8 3.36 -0.14 2.36; H9 3.22 -1.95 2.66; C10 0.55 -2.12 2.11; H11 0.79 -2.70 3.00; H12 0.87 -3.24 1.23; H13 -0.52 -1.95 1.94; O14 1.25 -4.14 0.62; Ru(s) 0.17 1.41 -1.50; Ru(s) 0.48 -1.36 -1.50; Ru(s) -1.93 -0.22 -0.63; Ru(s) 2.47 1.64 -0.10; Ru(s) 2.74 -1.11 -0.06; Ru(s) 0.71 -4.03 -1.40; Ru(s) 3.03 -3.79 -0.17"}}, "run_times": ["a search for a fragment's poses with the learned potential PET-MAD (93 atoms): 1,271 s on 16 vCPUs (Intel Xeon).", "a search for a step's saddles with the learned potential PET-MAD (94 atoms): 1,439 s on 16 vCPUs (Intel Xeon).", "rev-vdW-DF2 search for a saddle and its ends in our DFT code, with the learned potential PET-MAD choosing the steps (94 atoms): 1,149 s on 16 vCPUs (Intel Xeon).", "rev-vdW-DF2 relaxation of a slab in our DFT code (80 atoms): 45 s on 16 vCPUs (AMD EPYC).", "rev-vdW-DF2 single point on a slab in our DFT code, with a search for lower electronic states, 3 runs (80 to 94 atoms): 31 to 953 s each on 16 vCPUs (AMD EPYC, Intel Xeon).", "r²SCAN+rVV10 single point on a slab in our DFT code, with a search for lower electronic states, 2 runs (80 to 94 atoms): 170 to 760 s each on 16 vCPUs (AMD EPYC, Intel Xeon).", "optB88-vdW single point on a slab in our DFT code, with a search for lower electronic states, 2 runs (80 to 94 atoms): 45 to 108 s each on 16 vCPUs (AMD EPYC, Intel Xeon).", "RPBE single point on a slab in our DFT code, with a search for lower electronic states, 2 runs (80 to 94 atoms): 39 to 53 s each on 16 vCPUs (AMD EPYC).", "searches for saddles and their ends with a learned potential, and not DFT (94 atoms): 18 s on one shared H100.", "rev-vdW-DF2 force constants of an adsorbate by finite differences in our DFT code, 3 runs (94 atoms): 514 to 886 s each on 16 vCPUs (AMD EPYC)."]}